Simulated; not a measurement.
{"title": "The residual resistivity of Ir (fcc) with Zn on sites of Ir, 12.0 for each 100 of all its sites", "composition, at.%": {"Ir": 88.0, "Zn": 12.0}, "the perfect crystal": "Ir (fcc), Fm-3m (225)", "series": ["The residual resistivity of Ir (fcc) with Zn on sites of Ir", "The residual resistivity of Ir (fcc) with defects, about 12 for each 100 of all the crystal's sites", "The residual resistivity of metals with Zn on sites of the host, about 12 for each 100 of all the crystal's sites"], "method": "The Kubo–Greenwood formula, summed by our own script on the levels and velocities of plane-wave PAW DFT in VASP 6.6.1, in r²SCAN, PBEsol and LDA, all on structures that PBEsol relaxed at 400 eV on 2×2×2 k-points. Each method has one self-consistent run on each cell, on 8 other inequivalent k-points, at 400 eV, with a Gaussian smearing of 0.1 eV and the PBE PAW datasets Zn and Ir. The runs have no spin, and no moments were tried. A periodic cell conducts perfectly by itself, so each one's conductivity, as a mean over directions, was summed with an added scattering rate η of 0.1 to 0.5 eV (a Lorentzian's half width), and fitted to 1/(ρ + aη) + cη. The result is the cells' mean ρ, and the extrapolation is our own. The atoms are at rest, so it leaves out phonons, as well as grain boundaries, surfaces, spin–orbit coupling and localisation beyond the cell.", "structures found by": "Three supercells of different shapes each had 208 Ir sites. In each, 25 random Ir atoms were replaced by Zn. Each cell was shaken and relaxed on the learned potential PET-MAD, and PBEsol then relaxed its atoms and its cell. The disorder is frozen in, and wasn't annealed. We didn't calculate whether the crystal would hold so much, or would hold it in this form, so a real film may instead have other defects, clusters or a second phase.", "our tests": "We compared about 680 of our results with about 3 defects for each 100 sites, in PBEsol, with the dilute limit by another method and program, which they needn't match exactly. In hosts with ample carriers, about 530 defects with no spin gave a median of 0.99 times that limit, with four fifths between 0.78 and 1.22 times, and all between 0.3 and 2.5. Another 70 weak scatterers, whose limit is under 5 µΩ·cm, gave 0.8 to 2.3 times, and 34 that were run with spin 0.2 to 1.9. In semimetals and other hosts with few carriers, 46 gave 0.1 to 3.3 times. That leaves out the cases that we call unresolved and ten whose guests lay in another place, and no larger amount was compared. The functionals share these errors, so their spread is no bound on them.", "lab check": "This method narrowly passed its lab check on crystals. r²SCAN (or PBEsol, for three with moments) was off by a factor of 1.32 on average, where our limit for passing is 1.35, against the measured residual resistivities of 21 crystals with 2 to 26% of vacancies or solutes. It gave 0.6 to 1.3 times the measured value, but 3.5 times for one nitride whose perfect crystal is unstable. It put in the right order all ten pairs that differ only in amount, and whose measured values differ by over 20%. None had interstitials or exchanged atoms, and none was of NiAl, TiN, Ru, Mo, Rh or Ir.", "results": {"r²SCAN": {"the residual resistivity, in µΩ·cm": 50.3, "the same from each cell alone, µΩ·cm": [49.4, 52.5, 48.8], "the same from η of 0.2 to 0.6 eV, µΩ·cm": 50.8, "the same for the perfect crystal, which should give zero, µΩ·cm": 0.1, "states at the Fermi level, per eV and atom": 0.82, "the perfect crystal's states there": 0.81}, "PBEsol": {"the residual resistivity, in µΩ·cm": 48.7, "the same from each cell alone, µΩ·cm": [47.7, 51.2, 47.2], "the same from η of 0.2 to 0.6 eV, µΩ·cm": 49.2, "the same for the perfect crystal, which should give zero, µΩ·cm": 0.1, "states at the Fermi level, per eV and atom": 0.88, "the perfect crystal's states there": 0.84}, "LDA": {"the residual resistivity, in µΩ·cm": 48.2, "the same from each cell alone, µΩ·cm": [47.4, 50.7, 46.7], "the same from η of 0.2 to 0.6 eV, µΩ·cm": 48.7, "the same for the perfect crystal, which should give zero, µΩ·cm": 0.1, "states at the Fermi level, per eV and atom": 0.88, "the perfect crystal's states there": 0.84}}, "the methods' range, as % of their mean": 4, "the resistivity over the number of defects for each 100 of all the sites, µΩ·cm": {"r²SCAN": 4.2, "PBEsol": 4.1, "LDA": 4.0}, "each element's rough share of the states at the Fermi level within the atoms' spheres, in r²SCAN, %": {"Ir": 98, "Zn": 2}, "the relaxed cells, in PBEsol": {"density, g/cm³": 21.0, "the perfect crystal's density, g/cm³": 22.6, "swelling over the perfect crystal with as many sites, % by volume (unsure by 0.5 points or more)": -0.6, "the largest principal strain of any cell against the perfect crystal, at equal volumes, % (unsure by up to 2 points)": 0.1, "rms move of the atoms from their sites, Å": 0.02, "shortest and typical distance from an atom of the first element to the nearest of the second, Å": {"Zn–Zn": [2.66, 2.7], "Zn–Ir": [2.66, 2.69], "Ir–Ir": [2.64, 2.68]}}, "the first cell": {"vectors, Å": [[3.829, -9.569, 9.563], [3.825, -7.655, -11.474], [13.392, 5.74, 0.003]], "atoms, Å": [["Zn", 15.33, -13.38, -1.89], ["Zn", 19.13, -9.56, -1.9], ["Zn", 15.3, -11.5, -0.01], ["Zn", 7.64, -5.73, -9.55], ["Zn", 5.74, -9.56, -7.64], ["Zn", 11.49, -3.83, -7.68], ["Zn", 5.73, -11.47, -5.74], ["Zn", 15.32, -5.76, -1.91], ["Zn", 9.58, -13.4, 0.03], ["Zn", 5.72, -7.66, -5.73], ["Zn", 7.66, -9.57, -1.9], ["Zn", 13.4, -9.57, 3.85], ["Zn", 5.73, -5.74, -3.84], ["Zn", 9.57, -3.82, -1.91], ["Zn", 17.2, -3.83, 5.73], ["Zn", 1.92, -3.83, -5.75], ["Zn", 5.75, -3.83, -1.93], ["Zn", 7.62, -1.93, -1.91], ["Zn", 9.57, -0.03, -1.92], ["Zn", 3.82, -7.66, 0.01], ["Zn", 9.57, -1.92, 0.0], ["Zn", 9.55, -7.64, 5.73], ["Zn", 11.49, -5.73, 5.76], ["Zn", 13.4, -3.84, 5.73], ["Zn", 11.47, 3.84, 0.01], ["Ir", 17.21, -3.82, -9.57], ["Ir", 17.21, -5.75, -7.65], ["Ir", 17.23, -7.65, -5.71], ["Ir", 15.32, -11.46, -3.79], ["Ir", 17.23, -9.58, -3.84], ["Ir", 19.14, -7.66, -3.82], ["Ir", 17.23, -11.46, -1.92], ["Ir", 11.47, -5.75, -9.56], ["Ir", 13.43, -3.82, -9.56], ["Ir", 15.3, -1.91, -9.53], ["Ir", 9.56, -9.56, -7.65], ["Ir", 11.48, -7.63, -7.66], ["Ir", 13.39, -5.75, -7.65], ["Ir", 15.3, -3.82, -7.64], ["Ir", 9.56, -11.49, -5.72], ["Ir", 11.49, -9.56, -5.75], ["Ir", 13.4, -7.65, -5.73], ["Ir", 15.32, -5.75, -5.73], ["Ir", 17.18, -3.82, -5.74], ["Ir", 9.58, -13.4, -3.79], ["Ir", 11.49, -11.48, -3.83], ["Ir", 13.39, -9.58, -3.82], ["Ir", 15.3, -7.66, -3.83], ["Ir", 17.22, -5.73, -3.83], ["Ir", 9.55, -15.31, -1.92], ["Ir", 11.49, -13.41, -1.93], ["Ir", 13.37, -11.48, -1.92], ["Ir", 15.32, -9.55, -1.93], ["Ir", 17.22, -7.66, -1.92], ["Ir", 17.23, -9.56, 0.02], ["Ir", 19.14, -7.64, 0.01], ["Ir", 5.72, -7.64, -9.55], ["Ir", 9.51, -3.83, -9.55], ["Ir", 7.68, -7.65, -7.64], ["Ir", 9.58, -5.73, -7.63], ["Ir", 13.39, -1.92, -7.65], ["Ir", 15.29, -0.01, -7.65], ["Ir", 7.69, -9.6, -5.75], ["Ir", 9.55, -7.67, -5.72], ["Ir", 11.48, -5.76, -5.72], ["Ir", 13.39, -3.84, -5.74], ["Ir", 15.32, -1.89, -5.72], ["Ir", 7.65, -11.47, -3.83], ["Ir", 9.57, -9.57, -3.82], ["Ir", 11.49, -7.65, -3.82], ["Ir", 13.39, -5.74, -3.83], ["Ir", 15.3, -3.83, -3.81], ["Ir", 7.65, -13.39, -1.91], ["Ir", 9.57, -11.47, -1.92], ["Ir", 11.45, -9.56, -1.92], ["Ir", 13.4, -7.67, -1.91], ["Ir", 17.22, -3.81, -1.92], ["Ir", 7.68, -15.32, 0.01], ["Ir", 11.5, -11.48, 0.0], ["Ir", 13.38, -9.57, 0.02], ["Ir", 15.29, -7.69, 0.02], ["Ir", 17.21, -5.74, 0.0], ["Ir", 13.38, -11.48, 1.93], ["Ir", 15.31, -9.58, 1.92], ["Ir", 17.22, -7.66, 1.9], ["Ir", 3.82, -7.65, -7.66], ["Ir", 5.74, -5.77, -7.63], ["Ir", 7.67, -3.83, -7.61], ["Ir", 7.66, -5.75, -5.75], ["Ir", 9.58, -3.81, -5.73], ["Ir", 11.48, -1.9, -5.73], ["Ir", 13.38, -0.01, -5.74], ["Ir", 5.75, -9.57, -3.81], ["Ir", 7.66, -7.67, -3.83], ["Ir", 9.55, -5.74, -3.82], ["Ir", 11.47, -3.82, -3.84], ["Ir", 13.38, -1.92, -3.83], ["Ir", 15.31, 0.01, -3.82], ["Ir", 5.73, -11.49, -1.93], ["Ir", 9.57, -7.64, -1.91], ["Ir", 11.49, -5.75, -1.91], ["Ir", 13.38, -3.84, -1.91], ["Ir", 15.3, -1.92, -1.9], ["Ir", 7.65, -11.5, -0.01], ["Ir", 9.56, -9.59, 0.02], ["Ir", 11.48, -7.65, 0.0], ["Ir", 13.39, -5.75, 0.0], ["Ir", 15.3, -3.82, 0.01], ["Ir", 7.65, -13.4, 1.92], ["Ir", 9.56, -11.49, 1.91], ["Ir", 11.48, -9.57, 1.91], ["Ir", 13.4, -7.66, 1.93], ["Ir", 15.31, -5.75, 1.9], ["Ir", 17.21, -3.83, 1.92], ["Ir", 15.32, -7.64, 3.84], ["Ir", 17.21, -5.74, 3.84], ["Ir", 3.81, -5.73, -5.74], ["Ir", 5.73, -3.82, -5.75], ["Ir", 7.65, -1.9, -5.71], ["Ir", 3.82, -7.67, -3.82], ["Ir", 7.65, -3.83, -3.84], ["Ir", 9.54, -1.91, -3.81], ["Ir", 11.49, 0.0, -3.82], ["Ir", 13.41, 1.94, -3.82], ["Ir", 5.74, -7.66, -1.92], ["Ir", 7.65, -5.76, -1.92], ["Ir", 11.51, -1.92, -1.91], ["Ir", 13.38, 0.0, -1.91], ["Ir", 5.72, -9.57, 0.01], ["Ir", 7.65, -7.65, 0.0], ["Ir", 9.57, -5.74, 0.02], ["Ir", 11.51, -3.83, 0.02], ["Ir", 13.38, -1.92, 0.0], ["Ir", 15.29, 0.0, 0.0], ["Ir", 5.75, -11.47, 1.91], ["Ir", 7.66, -9.58, 1.91], ["Ir", 9.57, -7.67, 1.93], ["Ir", 11.46, -5.76, 1.93], ["Ir", 13.39, -3.84, 1.93], ["Ir", 15.3, -1.91, 1.93], ["Ir", 7.63, -11.49, 3.83], ["Ir", 9.57, -9.57, 3.83], ["Ir", 11.48, -7.67, 3.84], ["Ir", 13.4, -5.75, 3.82], ["Ir", 15.31, -3.83, 3.79], ["Ir", 13.38, -7.63, 5.75], ["Ir", 15.3, -5.77, 5.75], ["Ir", 3.81, -3.83, -3.81], ["Ir", 5.73, -1.91, -3.85], ["Ir", 7.64, 0.03, -3.82], ["Ir", 3.83, -5.74, -1.91], ["Ir", 11.47, 1.91, -1.92], ["Ir", 13.37, 3.83, -1.9], ["Ir", 5.75, -5.76, -0.02], ["Ir", 7.65, -3.83, 0.01], ["Ir", 11.49, 0.0, 0.02], ["Ir", 13.39, 1.91, 0.01], ["Ir", 5.74, -7.66, 1.91], ["Ir", 7.65, -5.74, 1.9], ["Ir", 9.57, -3.81, 1.91], ["Ir", 11.49, -1.92, 1.93], ["Ir", 13.4, 0.01, 1.92], ["Ir", 5.74, -9.59, 3.8], ["Ir", 7.63, -7.65, 3.82], ["Ir", 9.58, -5.75, 3.81], ["Ir", 11.48, -3.83, 3.82], ["Ir", 13.4, -1.92, 3.84], ["Ir", 15.31, 0.0, 3.82], ["Ir", 5.74, -11.47, 5.75], ["Ir", 7.64, -9.57, 5.74], ["Ir", 15.31, -1.87, 5.74], ["Ir", 11.47, -7.67, 7.65], ["Ir", 13.41, -5.75, 7.65], ["Ir", 15.3, -3.82, 7.66], ["Ir", 1.94, -3.85, -1.92], ["Ir", 3.83, -1.91, -1.9], ["Ir", 5.73, -0.02, -1.92], ["Ir", 3.81, -3.84, 0.02], ["Ir", 5.74, -1.91, 0.01], ["Ir", 7.64, 0.02, 0.0], ["Ir", 9.58, 1.88, -0.02], ["Ir", 3.83, -5.74, 1.91], ["Ir", 5.75, -3.82, 1.89], ["Ir", 7.65, -1.9, 1.9], ["Ir", 9.57, 0.02, 1.9], ["Ir", 11.48, 1.92, 1.91], ["Ir", 3.83, -7.64, 3.82], ["Ir", 5.76, -5.75, 3.83], ["Ir", 7.67, -3.85, 3.81], ["Ir", 9.57, -1.92, 3.82], ["Ir", 11.48, -0.01, 3.83], ["Ir", 5.75, -7.66, 5.74], ["Ir", 7.66, -5.73, 5.75], ["Ir", 9.58, -3.84, 5.74], ["Ir", 11.48, -1.92, 5.73], ["Ir", 5.73, -9.58, 7.65], ["Ir", 7.65, -7.67, 7.66], ["Ir", 9.57, -5.75, 7.67], ["Ir", 1.91, -1.91, 0.01], ["Ir", 3.84, -0.01, 0.0], ["Ir", 5.75, 1.93, 0.01], ["Ir", 1.91, -3.82, 1.93], ["Ir", 3.83, -1.91, 1.91], ["Ir", 5.72, 0.02, 1.91], ["Ir", 3.86, -3.84, 3.8], ["Ir", 3.84, -5.75, 5.74], ["Ir", 3.83, -7.66, 7.65], ["Ir", 3.84, -9.57, 9.55]]}, "run_times": ["relaxations with the learned potential PET-MAD, and not DFT, 4 runs (208 atoms): 14 to 32 s each on 4 vCPUs (AMD EPYC, Intel Xeon).", "PBEsol relaxation, in VASP, 4 runs (208 atoms): 1,807 to 4,218 s each on 32 vCPUs (AMD EPYC).", "r²SCAN single point with optical matrix elements, in VASP, 6 runs (208 atoms): 3,081 to 8,124 s each on 32 vCPUs (AMD EPYC, Intel Xeon).", "PBEsol single point with optical matrix elements, in VASP, 6 runs (208 atoms): 2,370 to 6,038 s each on 32 vCPUs (AMD EPYC).", "LDA single point with optical matrix elements, in VASP, 6 runs (208 atoms): 1,721 to 6,651 s each on 32 vCPUs (AMD EPYC, Intel Xeon)."]}